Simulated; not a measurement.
{"formula": "Mg3SeS2", "space_group": "Immm", "property": "band gap under pressure", "method": {"name": "r²SCAN, from cells of slightly less and more volume with the shape and atoms relaxed, at 0 K", "program": "dft", "known_error": "In our tests of r²SCAN on nine mostly stiff crystals without moments, the gap's dE/d ln V was on average 1.0 eV from the measured one and its dE/dP 7 meV per GPa, though a soft crystal's error per GPa can be many times that."}, "notes": ["The remaining notes are on the crystal's structure and ground state.", "The gap in r²SCAN is typically 20 to 30% too narrow, by our tests."], "structure": {"cell": {"a": 3.74, "b": 5.302, "c": 11.236}, "sites": [["Mg", "2a", 0, 0, 0], ["Mg", "4i", 0, 0, 0.3254], ["Se", "2d", 0.5, 0, 0.5], ["S", "4j", 0.5, 0, 0.1665]], "relaxed_in": "r²SCAN", "starting_structure": "a calculated one from the Alexandria database"}, "values": {"gap_slope_with_pressure_meV_per_GPa": 29.2, "gap_slope_with_log_volume_eV": -2.18, "least_direct_gap_slope_with_log_volume_eV": -2.27, "hydrostatic_bulk_modulus_GPa": 74.5}, "ground_state": {"method": "r²SCAN", "program": "dft", "energy_above_hull_meV_per_atom": 15, "band_gap_eV": 2.97, "magnetic_order": "none"}, "notes_on_the_results": {"notes": ["With 2% less and more volume (steps of 0.02 in ln V), and the shape and atoms relaxed, the pressure changes by +1.55 and −1.43 GPa, which is a bulk modulus of 74.5 GPa. Each 1% of volume changes a by 0.33%, b by 0.34% and c by 0.33%.", "The r²SCAN gap changes by +41 meV when squeezed and by −46 meV when stretched, so dE/d ln V is −2.18 eV and dE/dP is 29.2 meV per GPa.", "The least direct gap changes by +45 meV when squeezed and by −46 meV when stretched, so its dE/d ln V is −2.27 eV and its dE/dP is 30.5 meV per GPa."]}, "run_times": {"this_property": ["r²SCAN relaxation in a fixed cell, 6 runs (6 atoms, 320 k-points): from 7 s (1 step) to 13 s (2 steps) on 4 vCPUs (AMD EPYC), summing to 58 s.", "r²SCAN single point with band energies, 3 runs (6 atoms, 72 k-points, bands at 47 k-points): 6 to 7 s each on 4 vCPUs (AMD EPYC), summing to 19 s.", "Together these used 5.1 vCPU-minutes."]}}